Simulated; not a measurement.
{"formula": "TaNbIn", "space_group": "I4mm", "property": "relaxed structure and formation energy", "method": {"name": "r²SCAN", "program": "dft", "known_error": "On alloys and other crystals with few anions or none in our tests, it missed measured formation enthalpies by 0.05 eV per atom and volumes by 1.5% on average. Its competing phases and elements may have used any of our builds. Put on one zero, their energies agreed within 0.13 meV per atom in nine of ten, but about one magnetic run in fifty ended in another state."}, "notes": ["A learned potential took the relaxation's first steps, and DFT finished it. No distortion of lower symmetry was looked for, except any that an order of spins or orbitals brings, so the crystal may be unstable against one.", "The values with spin–orbit coupling rest on a further run, with no atom moved. All the others leave it out.", "The hull is built from a list of measured and predicted phases of these elements, in the same method. Most of those were relaxed by a learned potential and then loosely by DFT, which in a few left the potential's cell as it was.", "In our tests the cohesive energies of 22 transition metals missed by 0.4 eV per atom on average, and a compound carries its elements' errors in proportion.", "The states at the Fermi level are averaged over about 0.1 eV.", "The formation energy is relative to bcc Ta, bcc Nb and tetragonal In.", "Our list of phases has no other structure of this formula, so none was compared."], "structure": {"cell": {"a": 3.495, "c": 9.454}, "sites": [["Ta", "2a", 0, 0, 0], ["Nb", "2a", 0, 0, 0.3604], ["In", "2a", 0, 0, 0.6803]], "relaxed_in": "r²SCAN", "before_relaxation": {"source": "a calculated one from the Alexandria database", "space_group": "I4mm", "cell": {"a": 3.509, "c": 9.514}, "sites": [["Ta", "2a", 0, 0, 0], ["Nb", "2a", 0, 0, 0.3611], ["In", "2a", 0, 0, 0.6809]]}}, "values": {"formation_energy_eV_per_atom": 0.007, "energy_above_hull_meV_per_atom": 85, "cohesive_energy_eV_per_atom": 5.59, "band_gap_eV": 0.0, "states_at_fermi_level_per_eV_per_atom": 0.65, "unenhanced_sommerfeld_coefficient_mJ_per_K2_per_mol_of_atoms": 1.54, "density_g_per_cm3": 11.18, "volume_Å3_per_atom": 19.24, "magnetic_order": "none", "formation_energy_with_spin_orbit_eV_per_atom": 0.003, "band_gap_with_spin_orbit_eV": 0.0, "states_at_fermi_level_with_spin_orbit_per_eV_per_atom": 0.67, "dimensions_of_bonding": 3, "is_polar": true, "nearest_neighbours_Å": {"Ta–Nb": 2.8, "Nb–In": 3.0}, "neighbours": {"Ta": "5 Nb (4 at 2.80 and 1 at 3.41 Å), 5 In (4 at 3.00 and 1 at 3.02 Å) and 4 Ta at 3.49 Å", "Nb": "5 Ta (4 at 2.80 and 1 at 3.41 Å), 5 In (4 at 3.00 and 1 at 3.02 Å) and 4 Nb at 3.49 Å", "In": "5 Nb (4 at 3.00 and 1 at 3.02 Å), 5 Ta (4 at 3.00 and 1 at 3.02 Å) and 4 In at 3.49 Å"}, "lowest_mixture_of_other_formulas": [{"formula": "Nb2In5", "space_group": "P4/mbm", "share_of_atoms": 0.359, "formation_energy_eV_per_atom": -0.135, "structure_is_by_analogy": true}, {"formula": "Ta", "space_group": "P-42_1m", "share_of_atoms": 0.333, "formation_energy_eV_per_atom": -0.01, "lies_below_the_elements_reference": true, "structure_is_from": "the Materials Project"}, {"formula": "Nb3In", "space_group": "P4/mmm", "share_of_atoms": 0.308, "formation_energy_eV_per_atom": -0.085, "structure_is_from": "Alexandria"}], "energy_above_that_mixture_meV_per_atom": 85}, "notes_on_the_results": {"notes": ["No lower state came from starting with parallel or opposed spins. The first, coarse run had moments, which died in the relaxation."]}, "run_times": {"relaxation_and_ground_state": ["The learned potential PET-MAD, first guess at the structure, which DFT may not use (3 atoms): 10 s on 4 vCPUs (AMD EPYC).", "r²SCAN single point, 8 runs: from 4 s (3 atoms, 147 k-points, spin-polarised) to 43 s (6 atoms, 288 k-points, spin-polarised, light settings) on 4 vCPUs, summing to 97 s.", "r²SCAN relaxation, 2 runs (3 atoms, 800 k-points, spin-polarised, 5 steps): 14 to 17 s each on 4 vCPUs (AMD EPYC).", "r²SCAN relaxation (3 atoms, 4,000 k-points, 6 steps): 16 s on 16 vCPUs (Intel Xeon).", "r²SCAN single point with band energies (3 atoms, 864 k-points, bands at 348 k-points): 9 s on 4 vCPUs (AMD EPYC).", "r²SCAN single point with density of states (3 atoms, 3,087 k-points): 30 s on 4 vCPUs (Intel Xeon).", "r²SCAN+SOC single point with density of states (3 atoms, 3,087 k-points): 31 s on 16 vCPUs (Intel Xeon).", "Together these used 24 vCPU-minutes."]}}